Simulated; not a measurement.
{"formula": "LiSrTa2O6(OH)", "space_group": "Ama2", "property": "Seebeck coefficient against doping and temperature", "of": {"carriers": "electrons"}, "method": {"name": "Boltzmann equation at a constant relaxation time, on r²SCAN's bands with spin–orbit coupling", "program": "The DFT code and BoltzTraP2 26.3.1", "known_error": "In our only tests with gaps over 1 eV in r²SCAN, on three oxides and TiCoSb, whose gaps reach 2.2 eV, it fell short of all 14 measured coefficients, typically by a third. Our checks add no k-points between the lines that a note describes, so a value can occasionally be off by several times what they show, above all where many bands cross near an edge, as in a supercell."}, "notes": ["Each mass is that of one parabolic band with as many electrons and the same conductivity or Seebeck coefficient.", "While one sign of carrier conducts, the coefficient depends on how the relaxation time changes with energy, and not on its length. The second set of values has scattering in proportion to the density of states, which in doped crystals missed measurements by more, nearly always falling short, and sometimes had the wrong sign.", "The highest power factor is sought among the dopings of 10¹⁷ to 10²¹ per cm³ that give the coefficient the carriers' own sign, and leave the Fermi level within 0.5 eV of the gap.", "Doping only moves the Fermi level in the static crystal's bands, which is crude at 10²¹ per cm³. Phonon drag and polarons are left out, and whether the crystal can be so doped or so heated isn't calculated.", "The remaining notes are on the crystal's structure and ground state.", "The gap in r²SCAN is typically 20 to 30% too narrow, by our tests."], "caution": "Some of these results are doubtful; see the notes after them.", "structure": {"cell": {"a": 5.562, "b": 5.531, "c": 18.736}, "sites": [["Li", "4a", 0, 0, 0], ["Sr", "4b", 0.25, 0.2483, 0.2437], ["Ta", "4b", 0.25, 0.2489, 0.6316], ["Ta", "4b", 0.25, 0.2478, 0.8587], ["O", "4a", 0, 0, 0.1239], ["O", "4a", 0, 0, 0.346], ["O", "4a", 0, 0, 0.6433], ["O", "4a", 0, 0, 0.8323], ["O", "4b", 0.25, 0.2054, 0.9539], ["O", "4b", 0.25, 0.2311, 0.5242], ["O", "4b", 0.25, 0.2863, 0.7351], ["H", "4b", 0.25, 0.0777, 0.4992]], "relaxed_in": "r²SCAN", "starting_structure": "a calculated one from the Materials Cloud three-dimensional crystals database, as copied in the data set Massive Atomic Diversity"}, "values": {"net_doping_per_cm3": [1e+18, 1e+19, 1e+20, 1e+21], "seebeck_coefficient_microvolt_per_K": {"300 K": [-479, -281, -92, -22], "600 K": [-541, -343, -149, -43], "900 K": [-584, -386, -192, -60]}, "seebeck_coefficient_with_scattering_by_density_of_states_microvolt_per_K": {"300 K": [-477, -279, -88, -18], "600 K": [-532, -333, -135, -28], "900 K": [-561, -362, -163, -35]}, "seebeck_coefficient_by_axis_microvolt_per_K": {"a": {"300 K": [-480, -281, -92, -22], "600 K": [-541, -343, -149, -42], "900 K": [-583, -385, -192, -60]}, "b": {"300 K": [-479, -281, -92, -22], "600 K": [-541, -343, -149, -43], "900 K": [-584, -386, -192, -60]}, "c": {"300 K": [-398, -201, -33, null], "600 K": [-466, -269, null, null], "900 K": [-519, -322, null, null]}}, "conductivity_over_relaxation_time_1e18_per_ohm_m_s": {"300 K": [0.06, 0.6, 5.8, 48], "600 K": [0.058, 0.58, 5.7, 47], "900 K": [0.056, 0.56, 5.5, 47]}, "conductivity_over_relaxation_time_by_axis_1e18_per_ohm_m_s": {"a": {"300 K": [0.093, 0.93, 9.1, 74], "600 K": [0.091, 0.91, 8.9, 73], "900 K": [0.088, 0.88, 8.6, 72]}, "b": {"300 K": [0.086, 0.86, 8.4, 69], "600 K": [0.084, 0.83, 8.2, 69], "900 K": [0.081, 0.81, 7.9, 67]}, "c": {"300 K": [3.1e-06, 2.8e-05, 0.00012, null], "600 K": [1.6e-06, 1.5e-05, 9.6e-05, null], "900 K": [1.1e-06, 1.1e-05, null, null]}}, "fermi_level_above_the_conduction_band_bottom_eV": {"300 K": [-0.09, -0.03, 0.07, 0.46], "600 K": [-0.22, -0.1, 0.06, 0.46], "900 K": [-0.37, -0.18, 0.02, 0.45]}, "conductivity_mass_in_electron_masses": {"300 K": [0.47, 0.47, 0.48, 0.59], "600 K": [0.48, 0.49, 0.5, 0.6], "900 K": [0.5, 0.5, 0.51, 0.61]}, "seebeck_mass_in_electron_masses": {"300 K": [0.9, 0.88, 0.7, 0.73], "600 K": [0.72, 0.72, 0.65, 0.71], "900 K": [0.67, 0.67, 0.64, 0.68]}, "highest_power_factor_over_relaxation_time_1e10_W_per_m_K2_s": {"300 K": 6.3, "600 K": 13, "900 K": 21}, "doping_at_that_power_factor_per_cm3": {"300 K": 4e+19, "600 K": 8e+19, "900 K": 2e+20}, "seebeck_coefficient_at_that_power_factor_microvolt_per_K": {"300 K": -167, "600 K": -164, "900 K": -143}, "gap_of_these_bands_eV": 2.91}, "ground_state": {"method": "r²SCAN", "program": "dft", "energy_above_hull_meV_per_atom": 19, "magnetic_order": "none"}, "notes_on_the_results": {"notes": ["The bands have a gap of 2.91 eV, against a gap of 2.93 eV without spin–orbit coupling.", "Within 0.3 eV of their bottom, the conduction bands have minima at Γ (one valley) and at the zone-boundary point k = (0, 0, 1) (one valley, 0.30 eV higher). Here k is in the reciprocal axes of the conventional cell. Valleys with a barrier of under 15 meV between them count as one. Where two bands cross, the interpolation can make the crossing look like a valley.", "The sums count the calculated bands' states within 1.2 eV of the band edges, with BoltzTraP2's limit on the Fermi function's argument (fd._FD_XMAX) set to 60. For the second set, our script finds the mean squared velocity at each energy in bins of 0.005 meV, on up to eight randomly shifted k-meshes.", "BoltzTraP2 interpolated the bands from 260 k-points that symmetry leaves distinct, and misses further points near the edges by about 1 meV. The crystal's lattice planes lie up to 9.4 Å apart, so each k-point near a band edge was put on a line of 12 across the zone, at right angles to those planes. As a check, the sums were repeated with lines of half as many, and with a Fourier series that is smoother from one line to the next, each time with other random shifts. That changes the given tables of Seebeck coefficients and conductivities by 5% or less, with a coefficient's size taken as at least 86 μV/K and at most 500. Any that it changes by over 5%, or doesn't give, is null, as is an axis's coefficient wherever its conductivity is. So is any mass or power factor that rests on one, or itself changes by over 10%, or whose best doping isn't settled.", "The values without an axis are for grains of all orientations side by side. It can conduct under 5% as well along c as it does at best, so the coefficient there is of little use."]}, "run_times": {"this_property": ["r²SCAN+SOC single point with band energies, 3 runs (24 atoms, 36 k-points): from 35 s (bands at 40 k-points) to 72 s (bands at 60 k-points) on 16 vCPUs (AMD EPYC), summing to 2.7 min.", "r²SCAN+SOC single point with band energies (24 atoms, 36 k-points, bands at 123 k-points): 3.1 min on 16 vCPUs (Intel Xeon).", "BoltzTraP2, band interpolation and Boltzmann transport, 3 runs (24 atoms, 34 bands): from 52 s to 58 s (both of those: 260 irreducible k-points) on 4 vCPUs (AMD EPYC), summing to 2.7 min.", "BoltzTraP2, band interpolation and search for valleys (24 atoms, 34 bands, 143 irreducible k-points): 3 s on 4 vCPUs (Intel Xeon).", "Together these used 1.7 vCPU-hours."]}}